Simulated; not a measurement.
{"formula": "CsAl(SO4)2", "space_group": "P-3m1", "property": "band gap", "method": {"name": "HSE06, without phonons or spin–orbit coupling, but for the values that name the coupling", "program": "dft"}, "values": {"band_gap_eV": 7.57, "gap_type": "direct", "valence_top_at": "Γ", "conduction_bottom_at": "Γ", "least_direct_gap_eV": 7.57, "band_gap_with_spin_orbit_eV": 7.57}, "structure": {"cell": {"a": 5.01, "c": 8.535}, "sites": [["Cs", "1a", 0, 0, 0], ["Al", "1b", 0, 0, 0.5], ["S", "2d", "1/3", "2/3", 0.3111], ["O", "2d", "1/3", "2/3", 0.1412], ["O", "6i", 0.1731, 0.8269, 0.3687]], "relaxed_in": "r²SCAN", "starting_structure": "a calculated one from the Materials Cloud three-dimensional crystals database, as copied in the data set Massive Atomic Diversity"}, "ground_state": {"method": "r²SCAN", "program": "dft", "energy_above_hull_meV_per_atom": 31, "band_gap_eV": 6.4, "magnetic_order": "none"}, "notes_on_the_results": {"notes": ["Spin–orbit coupling doesn't change the gap in r²SCAN on this structure, and so is taken not to change HSE06's.", "The remaining notes are on the crystal's structure and ground state.", "The crystal lies 31 meV per atom above another structure of this formula, one from OQMD in space group P-3."], "on_the_method": {"known_error": "In our tests on 19 crystals other than halides to which it gave over 6 eV, HSE06 missed the measured gap, mostly an edge of absorption, by 0.65 eV on average, and was usually too narrow."}}, "run_times": {"this_property": ["HSE06 single point with band energies (12 atoms, 36 k-points, bands at 3 k-points): 14 s on 16 vCPUs (AMD EPYC).", "r²SCAN+SOC single point with band energies (12 atoms, 75 k-points, with a search for the band edges over many further k-points): 8 s on 16 vCPUs (AMD EPYC).", "Together these used 5.9 vCPU-minutes.", "Of these, the runs added for a study of the band edges with spin–orbit coupling (methods run: r²SCAN+SOC) used 2.1 vCPU-minutes.", "A calculation may also rest on runs that weren't added for it."]}}